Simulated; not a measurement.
{"compound": "Cu4(C3F5O2)4", "formula": "C12Cu4F20O8", "g_per_mol": 906.3, "ligands_with_charges_guessed_from_their_bond_lengths": {"C3F5O2": "O=C([O-])C(F)(F)C(F)(F)F, bound by 2 O to 2 metal atoms"}, "crystal": "The start is a measured structure (at 173 K, Hietsoi et al., 2011, doi:10.1039/c1dt10848d; COD 7016555). Some of its sites were disordered, and only one of each was kept. As it's used here, it's in P-1 and is made of molecules, with 2 C12Cu4F20O8 in a primitive cell.", "method": "Plane-wave PAW DFT in VASP 6.6.1, at 520 eV, without spin–orbit coupling. rev-vdW-DF2 relaxed the crystal, with its cell and in its starting symmetry unless a mode at Γ proved clearly unstable, and the free molecule. r²SCAN-D4, r²SCAN+rVV10 and, in all but the dearest crystals, PBE0-D4 are single points on those structures. The compound is taken to stay this crystal and to evaporate whole: melting, other crystal forms, the loss of a ligand and decomposition weren't calculated, so a value doesn't show that it can be sublimed. Each molecule is in a cube that keeps it over 9 Å from its images, with a dipole correction. The crystal's k-mesh is 2×2×2 for its energies, in a primitive cell of 9.5×10.1×12.9 Å. PBE0's exact exchange is cut off at 7 Å in both phases. No other size of molecule was tried in the vapour. Every method shares rev-vdW-DF2's harmonic vibrations. The crystal has no thermal expansion or disorder, which overstates the entropy of sublimation and the pressure. The gas is ideal, with one conformer and any mirror image. Above its melting point the real pressure is the liquid's, which is lower. The vibrations come from finite differences, of 0.007 Å in the gas and 0.015 Å in the crystal, in a cell of 176 atoms at one k-point, with Phonopy and no dipole–dipole correction. Imaginary modes count as real, and none as under 8 cm⁻¹. By our own approximation, each group that can turn has a weak further spring, so that its entropy tends to a free rotor's and doesn't grow without limit.", "known_errors": ["In a check against measurements, rev-vdW-DF2 met our marks for enthalpies and temperatures, but missed our mark for changes between like compounds. They're mostly halides, carbonyls, cyclopentadienyls and β-diketonates, with no amide or alkoxide. Some vibrations, single points and gases' shapes were redone after its first scores.", "On 69 measured crystals the enthalpy's mean error was 13% in rev-vdW-DF2, 13% in r²SCAN-D4, 19% in r²SCAN+rVV10 and 11% in PBE0-D4, with biases of +8%, +3%, +17% and +3%. Part of that is the measurements', as two of one compound differ by 13% on average, in the 39 that have several. In rev-vdW-DF2 the change between 92 like pairs was off by 14 kJ/mol (81% of its mean size), with the right sign in 40 of the 53 changes of 10 kJ/mol or more.", "On 29, the kelvins at which a measured pressure is reached were off by 8%, 12%, 8% and 12%, in that order of methods, and the pressures by a mean 1.0, 1.6, 1.0 and 1.7 powers of ten. For the 16 metal-organics, hypothetical packings included, log10 of the calculated pressure over the measured one averaged +1.2, +1.9, +0.1 and +2.4, and 9 M(acac)3's entropies of sublimation were 12 to 20% too high, which r²SCAN+rVV10's high enthalpies offset.", "Hypothetical packings were off by 24% in 25 enthalpies and 15% in 6 temperatures, in rev-vdW-DF2. The worst temperature, ZrBr4's, was off by -44%.", "A second DFT program, our DFT code, repeated 44 early crystals' static energies on the same structures. It differed by a mean 1.5% in r²SCAN+rVV10, but was always lower in rev-vdW-DF2: by 4 to 7% for compounds with carbon, and by up to 18% for halides.", "In small crystals, 680 eV (six tested) or finer grids (five) moved the static energies by 0.6% at most. Another 3 Å on the least vacuum and the mesh's least repeat (eleven) moved them by up to 0.3%, or 2% in SbI3. A larger cell for the vibrations moved six crystals' entropies by up to 1.6%, and their lowest optical modes by up to 7%, but in 39 whose first cell had forces of over 0.04 eV/Å it moved the entropy by up to 6%, and in 17 of those a low mode by 10 to 58%. ", "For a random 30 early molecules of over 35 atoms, a longer search of the gas's shapes, from another seed, gained at most 0.6 kJ/mol (0.3% of the static energy). "], "spin": {"net_unpaired_electrons": "0", "about": "No other spin of the crystal's own molecule was calculated. The monomer's spin was chosen separately."}, "sublimation": [{"change": "Cu4(C3F5O2)4, crystal → Cu4(C3F5O2)4, gas", "static_energy_kJ_per_mol": {"rev-vdW-DF2": 150.0, "r²SCAN-D4": 180.3, "r²SCAN+rVV10": 214.1, "PBE0-D4": 151.3, "range": "64.1 kJ/mol, 37% of their mean size"}, "enthalpy_at_298_K_kJ_per_mol": {"rev-vdW-DF2": 146.4, "r²SCAN-D4": 176.7, "r²SCAN+rVV10": 210.4, "PBE0-D4": 147.6, "range": "64.0 kJ/mol, 38% of their mean size"}, "entropy_at_298_K_and_1_bar_J_per_mol_K": 299, "zero_point_change_kJ_per_mol": -1.4}, {"change": "1/4 Cu4(C3F5O2)4, crystal → CuC3F5O2 (the monomer), gas", "static_energy_kJ_per_mol": {"rev-vdW-DF2": 258.3, "r²SCAN-D4": 287.1, "r²SCAN+rVV10": 298.8, "PBE0-D4": 245.1, "range": "53.7 kJ/mol, 20% of their mean size"}, "enthalpy_at_298_K_kJ_per_mol": {"rev-vdW-DF2": 251.1, "r²SCAN-D4": 280.0, "r²SCAN+rVV10": 291.6, "PBE0-D4": 238.0, "range": "53.6 kJ/mol, 20% of their mean size"}, "entropy_at_298_K_and_1_bar_J_per_mol_K": 234, "zero_point_change_kJ_per_mol": -6.3}], "vapour_pressure_over_the_crystal": {"°C": [25, 100, 150, 200], "log10_Pa": {"r²SCAN-D4": [-10.3, -4.1, -1.2, 1.0], "r²SCAN+rVV10": [-16.2, -8.9, -5.4, -2.7], "PBE0-D4": [-5.2, 2.3, 4.2]}, "K_at_which_it_is_133_Pa_(1_Torr)": {"rev-vdW-DF2": 415, "r²SCAN-D4": 503, "r²SCAN+rVV10": 602, "PBE0-D4": 418, "range": "187 K, 39% of their mean size"}, "share_of_the_molecules_there": {"Cu4(C3F5O2)4": {"rev-vdW-DF2": 1.0, "r²SCAN-D4": 1.0, "r²SCAN+rVV10": 1.0, "PBE0-D4": 1.0}, "CuC3F5O2 (the monomer)": {"rev-vdW-DF2": 2.4e-17, "r²SCAN-D4": 7.4e-15, "r²SCAN+rVV10": 3.8e-11, "PBE0-D4": 2e-15}}}, "parts_of_the_first_static_energy_kJ_per_mol": {"parting_the_rigid_molecules_in_rev-vdW-DF2": 176.6, "their_relaxing_in_the_gas_in_rev-vdW-DF2": -26.6, "the_D4_term_of_r²SCAN-D4": 100.0, "the_D4_term_of_PBE0-D4": 174.7}, "in_rev-vdW-DF2": {"mean_bonds_Å": {"measured": {"Cu–O": 1.891, "Cu to Cu (bridged, and perhaps no bond)": 2.792, "Cu–Cu": 2.796}, "relaxed_crystal": {"Cu–O": 1.889, "Cu to Cu (bridged, and perhaps no bond)": 2.676, "Cu–Cu": 2.612}, "gas": {"Cu–O": 1.861, "Cu to Cu (bridged, and perhaps no bond)": 2.667, "Cu–Cu": 2.66}}, "crystal": {"density_g_per_cm3": 2.658, "short_contacts_between_molecules_Å": {"F···C": 2.95, "F···O": 2.79, "F···F": 2.76, "Cu···O": 2.53}, "lowest_optical_modes_at_Γ_cm-1": "21 24 27 29 30 34 34 35 37 38 38 42", "space_group": "P-1", "hall_symbol": "-P 1", "cell_Å_and_degrees": [9.482, 10.127, 12.751, 95.986, 111.143, 92.017], "fractional_sites": "Cu 0.6746 0.9678 0.6009; Cu 0.5759 0.5414 0.3998; Cu 0.7682 0.7545 0.5102; Cu 0.4907 0.7497 0.5064; F 0.9101 0.1058 0.2036; F 0.7728 0.9188 0.1825; F 0.9966 0.9584 0.3211; F 0.1700 0.3676 0.7706; F 0.1150 0.4695 0.6180; F 0.1308 0.5796 0.7808; F 0.8947 0.8917 0.9649; F 0.9145 0.6990 0.8761; F 0.8612 0.7065 0.0308; F 0.2566 0.5959 0.0341; F 0.4941 0.6607 0.0640; F 0.3091 0.7721 0.9636; F 0.6706 0.1410 0.2729; F 0.8975 0.1826 0.4094; F 0.8798 0.4311 0.7776; F 0.8889 0.2924 0.6342; F 0.6077 0.6268 0.8585; F 0.5971 0.8398 0.9138; F 0.4606 0.9043 0.1725; F 0.2214 0.8355 0.1417; O 0.6927 0.0515 0.4802; O 0.6969 0.4504 0.5175; O 0.6916 0.8977 0.7340; O 0.4750 0.6224 0.2720; O 0.7789 0.8716 0.4061; O 0.8542 0.6330 0.6152; O 0.5494 0.7019 0.6570; O 0.4124 0.8062 0.3589; C 0.7496 0.9922 0.4139; C 0.8124 0.5105 0.5972; C 0.6326 0.7860 0.7391; C 0.4212 0.7344 0.2738; C 0.8690 0.0141 0.2589; C 0.0868 0.4616 0.7156; C 0.8383 0.7636 0.9353; C 0.3566 0.7026 0.0536; C 0.7943 0.0825 0.3384; C 0.9144 0.4225 0.6814; C 0.6656 0.7527 0.8613; C 0.3636 0.7947 0.1610"}, "gas": {"Cu4(C3F5O2)4": {"search": "The learned potential OrbMol-v2 relaxed 56 shaken starts, with any groups turned, and no other isomer tried. DFT relaxed the shape that it has in the crystal's start, and the potential's lowest. The second ended lower, by 3.8 kJ/mol.", "ligand_atoms_at_bonding_distance": "Cu has 2 O (×4)", "dipole_D": 0.06, "symmetry_within_0.3_Å": {"symmetry_number": 4, "is_chiral": true}, "lowest_modes_cm-1": "4i 6 12 17 18 24 25 27 29 38 44 45", "structure_Å": "Cu 1.071 0.668 1.970; Cu -1.039 -0.649 -1.927; Cu -0.731 1.097 0.060; Cu 0.750 -1.111 -0.001; F -2.332 1.593 5.025; F -4.274 0.567 5.116; F -3.809 1.889 3.422; F 0.863 4.433 -4.896; F -0.654 2.845 -4.985; F -0.624 4.240 -3.286; F 5.318 -0.930 -0.694; F 5.680 0.470 0.963; F 6.528 0.875 -1.024; F -1.097 -5.345 0.372; F -2.540 -4.977 -1.246; F -3.223 -5.824 0.665; F -3.704 -0.814 2.816; F -2.206 -1.111 4.423; F 1.986 3.369 -2.679; F 1.809 1.865 -4.297; F 4.373 2.474 -0.423; F 4.016 1.077 -2.109; F -3.902 -3.178 0.374; F -2.436 -3.550 1.998; O -0.397 0.273 3.030; O -0.157 0.617 -2.952; O 2.629 1.128 1.078; O -2.022 -1.973 -1.086; O -1.933 0.497 1.360; O 0.238 2.051 -1.224; O 2.297 -0.304 -0.664; O -0.565 -2.274 0.642; C -1.563 0.217 2.538; C 0.331 1.661 -2.425; C 2.909 0.617 -0.046; C -1.643 -2.481 0.010; C -3.293 0.985 4.290; C 0.153 3.553 -4.162; C 5.459 0.377 -0.370; C -2.365 -4.953 0.097; C -2.689 -0.219 3.510; C 1.107 2.597 -3.384; C 4.173 1.166 -0.753; C -2.607 -3.515 0.643"}, "CuC3F5O2 (the monomer)": {"search": "The learned potential OrbMol-v2 relaxed 24 shaken starts, with its groups turned and its ligands swung about the metal. DFT relaxed the shape that it has in the crystal's start, and the potential's lowest. They ended within 0.3 kJ/mol.", "net_unpaired_electrons": 0, "ligand_atoms_at_bonding_distance": "Cu has 2 O", "dipole_D": 4.79, "symmetry_within_0.3_Å_with_its_nearly_free_rotors_taken_as_round": {"symmetry_number": 1}, "lowest_modes_cm-1": "14 35 52 76 164 204 223 255 283 338 355 431", "structure_Å": "Cu -1.457 -1.783 1.497; F 1.032 -0.302 -2.077; F 1.602 1.823 -2.157; F -0.515 1.260 -2.062; F 2.116 0.838 0.270; F 0.366 2.195 0.354; O 0.533 -1.124 1.131; O -1.315 -0.018 0.501; C -0.050 -0.150 0.579; C 0.723 0.943 -1.628; C 0.801 0.966 -0.074"}}}, "doubts": ["Some of these results are doubtful; see the notes after them."], "notes_on_the_results": {"doubts": ["In the relaxed crystal Cu to Cu (bridged, and perhaps no bond) and Cu–Cu is over 4% from the measured length, so the spin, the functional or the measured structure may be wrong.", "Free Cu4(C3F5O2)4 has 3 modes under 15 cm⁻¹ in size. Unless it's only a group's turning, such a mode swings too far in the harmonic model, and each may overstate the pressure two to four times."]}, "run_times": ["r²SCAN single point on a molecule, to choose its spin, in VASP, 3 runs (11 to 44 atoms): 53 to 156 s each on 16 vCPUs (AMD EPYC, Intel Xeon).", "rev-vdW-DF2 relaxation of a crystal and its cell in VASP (88 atoms): 6,610 s on 16 vCPUs (AMD EPYC).", "rev-vdW-DF2 force constants of a crystal by finite differences in VASP, 11 runs (176 atoms): 5,482 to 9,522 s each on 16 vCPUs (AMD EPYC, Intel Xeon).", "phonons and free energies from the force constants, in Phonopy (88 atoms): 3 s on 4 vCPUs (Intel Xeon).", "single points on a crystal, up to r²SCAN+rVV10, in VASP (88 atoms): 2,015 s on 16 vCPUs (AMD EPYC).", "single points on a crystal, up to PBE0, in VASP (88 atoms): 22,403 s on 32 vCPUs (AMD EPYC).", "rev-vdW-DF2 single point on a molecule in its crystal's shape, in VASP (44 atoms): 311 s on 16 vCPUs (AMD EPYC).", "a search of a molecule's shapes, with the learned potential OrbMol-v2, 2 runs (11 to 44 atoms): 25 to 193 s each on 8 vCPUs (AMD EPYC).", "rev-vdW-DF2 relaxation of a molecule in VASP, 4 runs (11 to 44 atoms): 760 to 5,659 s each on 16 vCPUs (AMD EPYC, Intel Xeon).", "rev-vdW-DF2 force constants of a molecule by finite differences in VASP, 8 runs (11 to 44 atoms): 1,677 to 7,669 s each on 16 vCPUs (AMD EPYC, Intel Xeon).", "single points on a molecule, up to r²SCAN+rVV10, in VASP, 2 runs (11 to 44 atoms): 301 to 3,117 s each on 16 vCPUs (AMD EPYC).", "single points on a molecule, up to PBE0, in VASP, 2 runs (11 to 44 atoms): 198 to 1,610 s each on 16 vCPUs (AMD EPYC)."]}